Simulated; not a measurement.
{"formula": "AgNO2", "space_group": "C2", "property": "band gap under pressure", "method": {"name": "r²SCAN+rVV10, from cells of slightly less and more volume with the shape and atoms relaxed, at 0 K", "program": "dft", "known_error": "In our tests of r²SCAN on nine mostly stiff crystals without moments, the gap's dE/d ln V was on average 1.0 eV from the measured one and its dE/dP 7 meV per GPa, though a soft crystal's error per GPa can be many times that."}, "notes": ["The remaining notes are on the crystal's structure and ground state.", "r²SCAN+rVV10 puts Cu's and Ag's filled d levels too high, so such a compound's gap is typically 0.8 to 1.5 eV too narrow, and can close."], "structure": {"cell": {"a": 6.805, "b": 5.087, "c": 3.124, "beta": 109.82}, "sites": [["Ag", "2a", 0, 0.0443, 0], ["N", "2a", 0, 0.6039, 0], ["O", "4c", 0.1583, 0.4714, 0.2092]], "relaxed_in": "r²SCAN+rVV10", "starting_structure": "a calculated one from the Materials Project"}, "values": {"gap_slope_with_pressure_meV_per_GPa": -76.0, "gap_slope_with_log_volume_eV": 2.87, "least_direct_gap_slope_with_log_volume_eV": 3.02, "hydrostatic_bulk_modulus_GPa": 37.7}, "ground_state": {"method": "r²SCAN+rVV10", "program": "dft", "energy_above_hull_meV_per_atom": 102, "band_gap_eV": 1.43, "magnetic_order": "none"}, "notes_on_the_results": {"notes": ["With 2% less and more volume (steps of 0.02 in ln V), and the shape and atoms relaxed, the pressure changes by +0.82 and −0.69 GPa, which is a bulk modulus of 37.7 GPa. Each 1% of volume changes a by 0.42%, b by 0.05% and c by 0.66%, and the angles too.", "The r²SCAN+rVV10 gap changes by −57 meV when squeezed and by +58 meV when stretched, so dE/d ln V is 2.87 eV and dE/dP is −76.0 meV per GPa.", "The least direct gap changes by −60 meV when squeezed and by +60 meV when stretched, so its dE/d ln V is 3.02 eV and its dE/dP is −80.0 meV per GPa.", "The remaining notes are on the crystal's structure and ground state.", "The crystal's relaxation began in space group C2 with 8 atoms in the primitive cell, and ended within 0.03 Å of a smaller cell in that group."]}, "run_times": {"this_property": ["r²SCAN+rVV10 relaxation in a fixed cell, 9 runs (4 atoms, 768 k-points): from 5 s (1 step) to 12 s (4 steps) on 16 vCPUs (AMD EPYC), summing to 67 s.", "r²SCAN+rVV10 single point with band energies, 3 runs (4 atoms): from 8 s (175 k-points, bands at 110 k-points) to 9 s (196 k-points, bands at 133 k-points) on 4 vCPUs (Intel Xeon), summing to 26 s.", "Together these used 20 vCPU-minutes."]}}